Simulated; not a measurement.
{"formula": "SrCa2Ga2", "space_group": "C2/m", "property": "magnetic ground state among collinear orders", "method": {"name": "r²SCAN", "program": "dft", "known_error": "On metals with no moment on V to Ni or in an f shell in our tests, it told rightly whether a magnet has a net moment or is an antiferromagnet in 4 of 7, gave moments to 7 of 18 that have no magnetic order, and made weak magnets' moments several times too large. Its competing phases and elements may have used any of our builds. Put on one zero, their energies agreed within 0.13 meV per atom in nine of ten, but about one magnetic run in fifty ended in another state."}, "notes": ["The polarisation is averaged over about 0.1 eV."], "caution": "Some of these results are doubtful; see the notes after them.", "values": {"magnetic_order": "ferromagnetic", "kind_of_order_is_decided_in_this_method": false, "net_moment_μB_per_formula_unit": 0.25, "magnetisation_T": 0.018, "spin_polarisation_at_fermi_level_percent": 33, "list_of_orders": [{"order": "parallel spins", "energy_meV_per_magnetic_atom": 0}, {"order": "no moments", "energy_meV_per_magnetic_atom": 2.8}]}, "structure": {"cell": {"a": 12.057, "b": 4.423, "c": 6.121, "beta": 100.63}, "sites": [["Sr", "2a", 0, 0, 0], ["Ca", "4i", 0.3429, 0, 0.4053], ["Ga", "4i", 0.2724, 0, 0.8918]], "relaxed_in": "r²SCAN", "starting_structure": "a calculated one from the Alexandria database"}, "ground_state": {"method": "r²SCAN", "program": "dft", "energy_above_hull_meV_per_atom": 68}, "notes_on_the_results": {"notes": ["By their coarse meshes of k-points, the list's energies can be several meV off.", "The magnetic order is undecided, since no order with opposed spins was tried. The values are for parallel spins. The moment lies between the atoms. DFT often gives a metal weak moments that the real one lacks, so this one's may not be real.", "This is the lowest state found from two collinear starts. The list's distances and energies, per Ca, are from rougher runs with fewer k-points, on the structure relaxed from parallel spins. With the full k-points, and relaxed only where that promised a gain, the best other state lies 0.7 meV per Ca higher. Most of the moment lies outside the spheres of the atoms that count as magnetic, so these energies aren't couplings between those atoms' spins."]}}